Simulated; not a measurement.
{"formula": "KScO2", "space_group": "R-3m", "property": "point defect", "of": {"defect": "C on O's site"}, "method": {"name": "HSE06 supercell at one k-point, with the atoms held where r²SCAN left them after a search in PBEsol, and corrected for its size", "program": "VASP 6.6.1, with our DFT code for the band gap and the permittivities, and pydefect 0.10.1 for the correction"}, "notes": ["Charges from +4 to −2 were calculated, in a supercell of 64 atoms whose images lie 9.6 Å apart. There, at one mean-value k-point, away from Γ, VASP relaxed 24 defect structures with PBEsol, and then, with r²SCAN, the best at each charge that the defect held. A relaxation stops, often at its first step in the second functional, once it is predicted to gain under 4 meV more in the first or 8 meV in the second, and that gain is counted. One that runs out of steps may have up to 50 meV left. The size correction (after Kumagai and Oba) uses a static permittivity of 8.4 to 19.0 by axis.", "The remaining notes are on the crystal's structure and ground state.", "The gap in r²SCAN is typically 20 to 30% too narrow, by our tests."], "caution": "Some of these results are doubtful; see the notes after them.", "structure": {"cell": {"a": 3.213, "c": 18.314}, "sites": [["K", "3a", 0, 0, 0], ["Sc", "3b", 0, 0, 0.5], ["O", "6c", 0, 0, 0.226]], "relaxed_in": "r²SCAN", "starting_structure": "a calculated one from the Materials Project"}, "values": {"host_band_gap_eV": 5.36, "stable_charges": [4, 0, -1, -2], "further_charges_may_be_stable": true, "transition_levels": [{"charges": "+4/0", "above_valence_band_eV": 2.45, "below_conduction_band_eV": 2.91}, {"charges": "0/-1", "above_valence_band_eV": 3.35, "below_conduction_band_eV": 2.01}, {"charges": "-1/-2", "above_valence_band_eV": 3.93, "below_conduction_band_eV": 1.44}]}, "ground_state": {"method": "r²SCAN", "program": "our DFT code", "energy_above_hull_meV_per_atom": 0, "magnetic_order": "none"}, "notes_on_the_results": {"notes": ["VASP then ran HSE06 on eight of the defect's structures and on the perfect cell, with the atoms held. Those are the states that were stable in r²SCAN or might become so, and the hybrid hasn't tested any other charge. The valence-band top is the perfect cell's highest level, moved by r²SCAN's step from its k-point to the true top, and the gap of 5.4 eV is HSE06's by our DFT code.", "As the Fermi level rises through the gap, the defect's charge goes from +4 to 0, then −1, then −2. (+4/0) lies 2.45 eV above the valence-band top and 2.91 eV below the conduction-band bottom. It takes more than one electron at once (negative U), and there the charge +3 lies 0.15 eV higher, +2 lies 0.35 eV higher and +1 lies 0.55 eV higher. (0/−1) lies 3.35 eV above the valence-band top and 2.01 eV below the conduction-band bottom. (−1/−2) lies 3.93 eV above the valence-band top and 1.44 eV below the conduction-band bottom.", "Counting from the valence-band top, the study from r²SCAN's energies, in the same gap, has (+4/0) at 2.26 eV; (0/−1) at 3.25 eV; (−1/−2) at 3.85 eV.", "At a charge of −2, it has 3 Sc at 2.10 Å and 3 K at 2.70 Å, where O had 3 Sc at 2.15 Å and 3 K at 2.70 Å. At a charge of −1, with one unpaired electron and 76% of the atoms' spin on one C and one Sc, it has 3 Sc at 2.11 to 2.20 Å and 3 K at 2.68 to 2.72 Å, where O had 3 Sc at 2.15 Å and 3 K at 2.70 Å. At a charge of 0, with two unpaired electrons and 61% of the atoms' spin on one C, it has 3 Sc at 2.26 to 2.32 Å and 3 K at 2.68 to 2.71 Å, where O had 3 Sc at 2.15 Å and 3 K at 2.70 Å. At a charge of +4, it has 3 O at 1.44 Å and 3 Sc at 2.28 Å, where O had 3 Sc at 2.15 Å and 3 K at 2.70 Å (of which 3 K are now 4.20 Å away), and lies 1.7 Å off the site.", "No charge more positive than +4 was calculated, though it may reach one, so a level may be missing. Each charge's spin was chosen at a k-point that splits degenerate levels, and in PBEsol unless another came close there, so a higher one may be the true one. Only the nearest neighbours are listed, so longer bonds may be left out.", "HSE06 often makes so wide a gap too narrow, by a few tenths of an eV or, in the widest, by over 2 eV, so levels may lie further from one edge or both than is given, and one just inside the true gap may be missed."], "on_the_method": {"known_error": "Only two deep acceptors' levels were checked, which were 0.06 and 0.13 eV deeper than measured."}}, "run_times": {"this_property": ["Our DFT code, r²SCAN single point (4 atoms, 196 k-points): 2 s on 4 vCPUs (AMD EPYC).", "Our DFT code, HSE06 single point with band energies (4 atoms, 100 k-points, bands at 4 k-points): 77 s on 16 vCPUs (Intel Xeon).", "Our DFT code, r²SCAN single point with band energies (4 atoms, 432 k-points, bands at 4 k-points): 4 s on 4 vCPUs (AMD EPYC).", "Our DFT code, r²SCAN DFPT Γ-point phonons, permittivity and Born charges with their ground state (4 atoms, 196 k-points, further k-points of its own for the field's response): 13 s on 4 vCPUs (AMD EPYC).", "pydefect, finite-size charge corrections, 37 runs: 2 to 5 s each on 4 vCPUs (AMD EPYC), summing to 95 s.", "Its runs, timed or not, include those on the perfect crystal, and the semilocal search for the defect's structures."]}}